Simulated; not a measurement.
{"formula": "Ag2V3TeS6", "space_group": "Pm", "property": "a calculation that gave no result", "of": {"calculation": "a slab", "settings": {"faces": 3, "most_electrons": 2100, "hybrid_electrons": 1200, "states": true, "thickness": 12, "hybrid": false}, "face": "(1 0 0)", "cut": "2 of 2"}, "method": {"name": "a slab, for the crystal as relaxed in r²SCAN", "program": "dft"}, "notes": ["The remaining notes are on the crystal's structure and ground state.", "The crystal's structure is within 0.1 Å of space group Amm2."], "caution": "The crystal's structure or ground state is in some doubt; see the notes after the results.", "structure": {"cell": {"a": 5.583, "b": 8.03, "c": 5.586, "beta": 119.97}, "sites": [["Ag", "1a", 0, 0, 0], ["Ag", "1a", 0.3302, 0, 0.6595], ["V", "1b", 0.0125, 0.5, 0.3503], ["V", "1b", 0.3318, 0.5, 0.0039], ["V", "1b", 0.677, 0.5, 0.6962], ["Te", "1a", 0.6735, 0, 0.351], ["S", "2c", 0.0071, 0.3175, 0.0165], ["S", "2c", 0.3413, 0.317, 0.6826], ["S", "2c", 0.6728, 0.3282, 0.3515]], "relaxed_in": "r²SCAN", "starting_structure": "a measured one from the Crystallography Open Database"}, "ground_state": {"method": "r²SCAN", "program": "dft", "energy_above_hull_meV_per_atom": 0, "magnetic_order": "antiferromagnetic"}, "notes_on_the_results": {"notes": ["The slab of (1 0 0) gave no values. A run needed more time or memory than it was given.", "The remaining notes are on the crystal's structure and ground state.", "The crystal's relaxation began in space group P-62m with 12 atoms in the primitive cell, and didn't keep that symmetry.", "DFT often gives a metal weak moments that the real one lacks, so this one's may not be real.", "Against the structure on which the magnetic orders were first compared, the lowest one's relaxation strains the crystal by up to 1.1% and shifts atoms by up to 0.10 Å.", "The ground state's bands, in r²SCAN, touch or overlap only slightly, and that functional can close a real gap."]}, "run_times": {"this_calculation": ["The learned potential PET-OMat, first guess at the structure, which DFT may not use (24 atoms): 8 s on 4 vCPUs (Intel Xeon).", "The learned potential PET-OMat, screening and relaxations of candidate slabs, 3 runs (at most 96 atoms): from 64 s (1 face) to 6.3 min (16 faces) on 16 vCPUs, summing to 8.8 min.", "r²SCAN relaxation in a fixed cell, with its SCF unconverged, 2 runs (96 atoms, 16 k-points, spin-polarised, cell with vacuum): 88 min and 4.2 h (2 steps) on 32 vCPUs (AMD EPYC).", "r²SCAN relaxation in a fixed cell, with its SCF unconverged, 4 runs (72 atoms, 20 k-points, spin-polarised, cell with vacuum): 61 min to 2.1 h each on 16 vCPUs (AMD EPYC), summing to 6.3 h.", "r²SCAN relaxation in a fixed cell, out of memory, 3 runs (spin-polarised, cell with vacuum): from 4 s (72 atoms, 20 k-points) to 6 s (96 atoms, 16 k-points) on 32 vCPUs (AMD EPYC), summing to 15 s.", "r²SCAN relaxation in a fixed cell (72 atoms, 20 k-points, spin-polarised, cell with vacuum, 7 steps): 2.4 h on 16 vCPUs (AMD EPYC).", "r²SCAN single point, 2 runs (spin-polarised): 2.9 min (24 atoms, 490 k-points) and 8.7 min (72 atoms, 35 k-points, cell with vacuum) on 16 vCPUs (AMD EPYC).", "Together these used 328 vCPU-hours."]}}